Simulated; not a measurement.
{"formula": "Ba5Sb2O2", "space_group": "C2/m", "property": "refractive index and optical absorption", "method": {"name": "r²SCAN+rVV10 by independent particles, moved to HSE06's gap, without excitons, local fields, phonons or spin–orbit coupling", "program": "dft", "known_error": "In our tests on 54 crystals with direct gaps over 1.2 eV, it missed the refractive index measured below the gap by 3% on average, while Abbe numbers were about a quarter too high, and absorption near the edge was often only half the measured."}, "notes": ["If p, d or f levels of Sb form a band edge, spin–orbit coupling mixes them, which can brighten a weak or forbidden transition, though not one that parity forbids, and can shrink the spread between polarisations.", "The onsets share the error of HSE06's gap. In our tests on 150 semiconductors to which it gave 1 to 4 eV, HSE06 missed the measured gap by 0.3 eV on average, and was up to about 1 eV too narrow in ionic ones.", "Coordinates of k are in the reciprocal axes of the conventional cell.", "The remaining notes are on the crystal's structure and ground state.", "The gap in r²SCAN+rVV10 is typically 20 to 30% too narrow, by our tests."], "caution": "Some of these results are doubtful; see the notes after them.", "values": {"refractive_index_at_long_wavelengths": 2.74, "electronic_permittivity": 7.49, "refractive_index_at_589_nm": 3.65, "refractive_index_at_589_nm_by_polarisation": {"along b": 3.33, "at 47° from c": 3.7, "at 31° from a": 3.9}, "birefringence_at_long_wavelengths": 0.161, "birefringence_at_589_nm": 0.573, "abbe_number": null, "onset_of_direct_absorption_at_1_per_μm_eV": 1.65, "onset_above_band_gap_eV": 0.07, "onset_of_direct_absorption_at_10_per_μm_eV": 2.12, "direct_absorption_at_589_nm_per_μm": 9.1, "efficiency_of_an_ideal_solar_cell_0.5_μm_thick_by_direct_absorption_percent": 27.8}, "structure": {"cell": {"a": 14.133, "b": 5.565, "c": 7.988, "beta": 106.33}, "sites": [["Ba", "2a", 0, 0, 0], ["Ba", "4i", 0.145, 0, 0.5697], ["Ba", "4i", 0.3307, 0, 0.1038], ["Sb", "4i", 0.3993, 0, 0.7032], ["O", "4i", 0.1601, 0, 0.8885]], "relaxed_in": "r²SCAN+rVV10", "starting_structure": "a calculated one from the Alexandria database"}, "ground_state": {"method": "r²SCAN+rVV10", "program": "dft", "energy_above_hull_meV_per_atom": 95, "magnetic_order": "none"}, "notes_on_the_results": {"notes": ["Every transition is moved up by 0.29 eV, which makes the least direct gap 1.64 eV, as in HSE06. The band gap in HSE06 is 1.58 eV, and without phonons nothing is absorbed between the two.", "The transition across r²SCAN+rVV10's least direct gap, at a point near k = (1, 0.2, 0), is weak: its Kane energy 2|p|²/m is 0.55 eV, as a mean over polarisations. The first transition at that point whose mean Kane energy is 1 eV or more lies 1.65 eV higher.", "Some polarisation reaches 1 per μm at 1.64 eV, and at 1.83 eV all of them do, a spread of 0.19 eV. The first polarisation lies at 37° from c and the last along b, 90° apart.", "Up to 9 eV, the mean ε₂, smoothed by 0.1 eV, has a peak of 11 at 3.1 eV.", "Light of 589 nm lies above the direct gap, so the index there is the real part of a complex one, which we haven't tested and which can change fast with the wavelength. The mean index doesn't rise from 656 nm to 486, where it is 3.36 and 3.22, so it has no Abbe number.", "Sunlight (AM1.5G) offers 26.2 mA/cm² above the band gap of 1.58 eV, of which a film 500 nm thick on a mirror, with no reflection at its front, absorbs 23.6 by direct transitions. With only the radiative loss of a perfect absorber with that gap, a film's efficiency would be 27.8%.", "Spin–orbit coupling, which is left out, narrows the least direct gap by 0.08 eV, and may move the onsets by as much.", "The remaining notes are on the crystal's structure and ground state.", "Another structure of this formula, one from Alexandria in space group P4/mmm, lies 53 meV per atom below the crystal."]}, "run_times": {"this_property": ["HSE06 single point with band energies (9 atoms, 50 k-points, bands at 7 k-points): 20 s on 16 vCPUs (AMD EPYC).", "r²SCAN+rVV10 single point with independent-particle optics (9 atoms, 72 k-points, 36-point k-mesh for the optics, 124 bands, k·p interpolation between the k-points): 47 s on 4 vCPUs (AMD EPYC).", "r²SCAN+rVV10 single point with independent-particle optics (9 atoms, 72 k-points, 1 k-point for the optics, 41 empty bands): 33 s on 4 vCPUs (AMD EPYC).", "Together these used 11 vCPU-minutes."]}}